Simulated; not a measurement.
{"formula": "C14H15IO4S", "space_group": "P-1", "property": "effective masses", "method": {"name": "r²SCAN+rVV10 without spin–orbit coupling or phonons, as the bare bands' conductivity masses, averaged over each edge's carriers at 300 K", "program": "The DFT code and BoltzTraP2 26.3.1"}, "notes": ["A carrier's mass is the harmonic mean over directions.", "The distance to the next band is the least at one k-point, among the states within 0.1 eV of the edge.", "A density-of-states mass gives the effective density of states at 300 K, and can lie under the conductivity mass where a band isn't parabolic.", "Spin–orbit coupling on its heavy atoms can change the masses markedly.", "Coordinates of k are in the reciprocal axes of the conventional cell.", "The remaining notes are on the crystal's structure and ground state.", "In a crystal of molecules, the gap in r²SCAN+rVV10 was typically 35 to 45% narrower than by G₀W₀ in our tests."], "values": {"electron_mass_mₑ": 5.4, "electron_masses_by_direction_mₑ": {"at 22° from [1−11]": 4.5, "at 19° from [11−1]": 5.0, "at 21° from [1−1−1]": 7.7}, "electron_density_of_states_mass_mₑ": 4.2, "effective_density_of_conduction_states_at_300_K_per_cm3": 2.2e+20, "conduction_bottom_at": "zone-boundary point k = (0, 0.5, 0)", "distance_to_the_next_conduction_band_eV": 0.05, "hole_mass_mₑ": 7.5, "hole_masses_by_direction_mₑ": {"at 11° from a": 3.0, "at 23° from the normal to the ac plane": 21, "at 20° from [1−1−1]": 47}, "hole_density_of_states_mass_mₑ": 6.8, "effective_density_of_valence_states_at_300_K_per_cm3": 4.4e+20, "valence_top_at": "zone-boundary point k = (0.5, 0, 0.5)", "distance_to_the_next_valence_band_eV": 0.02}, "structure": {"cell": {"a": 8.66, "b": 9.637, "c": 9.864, "alpha": 73.52, "beta": 81.69, "gamma": 64.44}, "sites": [["C", "2i", 0.0175, 0.2129, 0.0932], ["C", "2i", 0.0181, 0.243, 0.52], ["C", "2i", 0.0317, 0.8777, 0.7874], ["C", "2i", 0.0487, 0.7462, 0.0408], ["C", "2i", 0.1543, 0.9282, 0.8057], ["C", "2i", 0.1691, 0.7987, 0.0593], ["C", "2i", 0.2179, 0.8888, 0.9405], ["C", "2i", 0.2399, 0.0212, 0.7158], ["C", "2i", 0.3437, 0.0332, 0.7992], ["C", "2i", 0.3518, 0.2988, 0.7494], ["C", "2i", 0.3687, 0.4422, 0.3834], ["C", "2i", 0.3746, 0.5334, 0.757], ["C", "2i", 0.4532, 0.1209, 0.7704], ["C", "2i", 0.4801, 0.4176, 0.2507], ["H", "2i", 0.0038, 0.6892, 0.59], ["H", "2i", 0.0077, 0.3202, 0.5862], ["H", "2i", 0.0246, 0.0892, 0.3143], ["H", "2i", 0.0044, 0.6762, 0.1304], ["H", "2i", 0.069, 0.8159, 0.445], ["H", "2i", 0.2209, 0.7713, 0.1619], ["H", "2i", 0.2588, 0.4142, 0.386], ["H", "2i", 0.2878, 0.5576, 0.8477], ["H", "2i", 0.3003, 0.5911, 0.6607], ["H", "2i", 0.3212, 0.5646, 0.3916], ["H", "2i", 0.444, 0.3647, 0.4767], ["H", "2i", 0.4048, 0.4844, 0.155], ["H", "2i", 0.4642, 0.7079, 0.7498], ["H", "2i", 0.4583, 0.9234, 0.1438], ["H", "2i", 0.4679, 0.8972, 0.3264], ["O", "2i", 0.205, 0.3733, 0.7119], ["O", "2i", 0.24, 0.9652, 0.471], ["O", "2i", 0.3314, 0.9541, 0.9367], ["O", "2i", 0.4513, 0.3627, 0.773], ["S", "2i", 0.2355, 0.0941, 0.5309], ["I", "2i", 0.1993, 0.2954, 0.1151]], "relaxed_in": "r²SCAN+rVV10", "starting_structure": "a measured one from the Crystallography Open Database"}, "ground_state": {"method": "r²SCAN+rVV10", "program": "dft", "energy_above_hull_meV_per_atom": 218, "magnetic_order": "none"}, "notes_on_the_results": {"notes": ["The remaining notes are on the crystal's structure and ground state.", "Its volume ends 7% smaller than in the measured structure from which it began. The calculation leaves out thermal and zero-point expansion."], "on_the_method": {"known_error": "We have no test on crystals of molecules or on bands as narrow as its electrons' and holes', whose masses depend strongly on the functional, and whose real carriers often hop as small polarons."}}, "run_times": {"this_property": ["r²SCAN+rVV10 single point with band energies, 5 runs (70 atoms, 18 k-points): from 15 s (bands at 51 k-points) to 2.6 min (bands at 320 k-points) on 16 vCPUs, summing to 7.6 min.", "BoltzTraP2, band interpolation and Boltzmann transport (70 atoms, 8 bands, 524 irreducible k-points): 6 s on 4 vCPUs (AMD EPYC).", "Together these used 2.0 vCPU-hours."]}}